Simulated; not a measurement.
{"material": "amorphous Si₉₀Zr₁₀ oxynitride with 67% N", "family": "silicate glasses and oxynitrides", "design": {"base": "Si", "second": "Zr", "second_percent": 10, "third": null, "third_percent": 0, "fourth": null, "fourth_percent": 0, "nitrogen": 67}, "nominal_atomic_percent": {"N": 40.18, "O": 19.79, "Si": 36.03, "Zr": 4.0}, "method": "The learned potential PET-MAD-S 1.6 cooled 6 melts of about 100 atoms (starting temperature 3800 to 4200 K) at 83 to 91 K/ps, with its pressure corrected to DFT's, to 45% of their starting temperature, and then to 300 K in a few ps. r²SCAN+rVV10 then relaxed each glass's atoms and volume at 0 K. Springs kept the hot anions from pairing. So fast a quench leaves more disorder than a real glass has, and the composition may really crystallise or unmix. VASP then calculated the cells in r²SCAN+rVV10 at one k-point, without spin. A cell counts as relaxed if no force is over 0.15 eV/Å. A learned potential proposes how the ions follow a strain or a field, and directions in which it slides are pinned. That can leave one cell's modulus a fifth too high. The moduli are Voigt's averages, an upper bound. Neighbours are counted within 1.32 times the cation's usual distance to its three nearest anions, and their means are over the cations. The mean bond length averages each kind of bond's median. The formation energy is from the elements' crystals and molecules, whose runs had their own cutoff and k-meshes, with no correction. The electrons' responses are plain r²SCAN's. The spectrum is of independent electrons on a finer mesh, with the empty bands raised by HSE06's shift. Tauc's line is fitted where α is 30,000 to 200,000 per cm, and no gap is given where it ends well below the cells' lowest transitions. The index is at 633 nm, from ε∞ in a finite field, with that spectrum's dispersion.", "check_against_measurements": {"summary": "Against measurements on dense films and bulk glasses of oxides and oxynitrides, this method's mean error, and its root-mean-square error in a change, were: density 1% low and 5% (45 cases); Young's modulus 18% low and 21% (29 cases); index 1% high and 3% (34 cases); dielectric constant κ 3% low and 37% (76 cases); Tauc gap 13% low and 23% (31 cases, and 1 with no value). Over amorphous materials of all sorts, they were 1% high and 2% for 50 bond lengths, and 1% high and 13% for 53 coordination numbers. No formation energy or thermal conductivity was compared.", "properties": {"density": {"bar": "met", "least_change_taken_as_resolved": "12%"}, "Young's modulus": {"bar": "missed, with an error in a change of 21% (23% among films), against a bar of 11% and 64% for predicting no change", "least_change_taken_as_resolved": "26%"}, "refractive index": {"bar": "missed, with an error in a change of 4.1% among films, against a bar of 3.5% and 19% for predicting no change", "least_change_taken_as_resolved": "7%"}, "dielectric constant κ": {"bar": "missed, with an error in a change of 37% (45% among films), against a bar of 15% and 90% for predicting no change", "least_change_taken_as_resolved": "45%"}, "Tauc gap": {"bar": "missed, with an error in a change of 23%, against a bar of 9% and 39% for predicting no change", "least_change_taken_as_resolved": "26%"}, "mean bond length": {"bar": "missed, with an error in a change of 2.7% among films, against a bar of 2% and 22% for predicting no change", "least_change_taken_as_resolved": "4%"}, "mean coordination number": {"bar": "missed, with an error in a change of 13% (15% among films), against a bar of 10% and 69% for predicting no change", "least_change_taken_as_resolved": "17%"}}}, "density_g_per_cm3": {"mean": 3.152, "standard_error": 0.037, "cells": 6}, "youngs_modulus_gpa": {"mean": 181.453, "standard_error": 8.435, "cells": 6}, "refractive_index": {"mean": 1.949, "standard_error": 0.016, "cells": 4}, "static_dielectric_constant": {"mean": 8.445, "standard_error": 0.207, "cells": 4}, "tauc_gap_ev": {"mean": 3.519, "standard_error": 0.211, "cells": 4}, "mean_coordination": {"mean": 4.174, "standard_error": 0.018, "cells": 6}, "mean_bond_length_angstrom": {"mean": 1.772, "standard_error": 0.003, "cells": 6}, "formation_energy_ev_per_atom": {"mean": -1.675, "standard_error": 0.014, "cells": 6}, "reuss_lower_bound_on_youngs_modulus_gpa": 172.92, "neighbours": {"N": {"Si": {"number": 2.711, "median_distance_angstrom": 1.736}, "Zr": {"number": 0.36, "median_distance_angstrom": 2.183}}, "O": {"Si": {"number": 1.832, "median_distance_angstrom": 1.638}, "Zr": {"number": 0.378, "median_distance_angstrom": 2.166}}, "Si": {"N": {"number": 3.023, "median_distance_angstrom": 1.736}, "O": {"number": 1.005, "median_distance_angstrom": 1.638}}, "Zr": {"N": {"number": 3.625, "median_distance_angstrom": 2.183}, "O": {"number": 1.875, "median_distance_angstrom": 2.166}}}, "spectrum": {"note": "Near and below the gap it includes the defect states that so fast a quench leaves.", "photon_energy_ev": [2.5, 3.0, 3.5, 4.0, 4.5, 5.0, 5.5, 6.0, 6.5], "epsilon_2": [0.0, 0.0, 0.005, 0.096, 0.304, 0.623, 0.864, 1.244, 1.443]}, "notes_on_the_results": {"remarks": ["HSE06's highest filled and lowest empty levels at Γ, which may be a defect's, lie 3.71, 2.70, 3.87, 4.03 eV apart in the cells. It puts the six levels on each side of the gap 0.99 eV further apart, on average, than r²SCAN does.", "Tauc's line is fitted to the cells' mean r²SCAN spectrum of independent electrons, raised by that much, where α is 30,000 to 200,000 cm⁻¹. α first reaches 10,000 cm⁻¹ at 4.05 eV and 100,000 cm⁻¹ at 5.35 eV.", "The cells' own indices are 1.953, 1.975, 1.965, 1.903, and those cells' mean density is 3.147 g/cm³."]}, "run_times": ["melt and quench on the learned potential PET-MAD-S 1.6 (with VASP's single points, to correct its pressure), 6 runs (100 to 102 atoms): 6,198 to 8,900 s each on 4 vCPUs (AMD EPYC).", "r²SCAN+rVV10 relaxation in VASP, 6 runs (100 to 102 atoms): 254 to 564 s each on 16 vCPUs (AMD EPYC).", "r²SCAN response to a field in VASP, 4 runs (100 atoms): 1,291 to 2,004 s each on 16 vCPUs (AMD EPYC).", "r²SCAN+rVV10 force constants in VASP, 4 runs (100 atoms): 477 to 931 s each on 16 vCPUs (AMD EPYC).", "r²SCAN+rVV10 elastic constants in VASP, 6 runs (100 to 102 atoms): 573 to 1,103 s each on 16 vCPUs (AMD EPYC, Intel Xeon).", "HSE06 levels in VASP, 4 runs (100 atoms): 105 to 241 s each on 16 vCPUs (AMD EPYC, Intel Xeon).", "r²SCAN optical spectrum in VASP, 4 runs (100 atoms): 412 to 751 s each on 16 vCPUs (AMD EPYC, Intel Xeon)."]}